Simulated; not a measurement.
{"formula": "YCuSeS", "space_group": "P3m1", "property": "Seebeck coefficient against doping and temperature", "of": {"carriers": "electrons"}, "method": {"name": "Boltzmann equation at a constant relaxation time, on r²SCAN's bands with spin–orbit coupling", "program": "The DFT code and BoltzTraP2 26.3.1", "known_error": "In our only tests with gaps over 1 eV in r²SCAN, on three oxides and TiCoSb, whose gaps reach 2.2 eV, it fell short of all 14 measured coefficients, typically by a third."}, "notes": ["BoltzTraP2 interpolated the bands from 493 k-points that symmetry leaves distinct, and misses further points near the edges by about 1 meV.", "Each mass is that of one parabolic band with as many electrons and the same conductivity or Seebeck coefficient.", "While one sign of carrier conducts, the coefficient depends on how the relaxation time changes with energy, and not on its length. The second set of values has scattering in proportion to the density of states, which in doped crystals missed measurements by more, nearly always falling short, and sometimes had the wrong sign.", "Doping only moves the Fermi level in the static crystal's bands, which is crude at 10²¹ per cm³. Phonon drag and polarons are left out, and whether the crystal can be so doped or so heated isn't calculated.", "The remaining notes are on the crystal's structure and ground state.", "r²SCAN puts Cu's and Ag's filled d levels too high, so such a compound's gap is typically 0.6 to 1.1 eV too narrow, and can close."], "caution": "Some of these results are doubtful; see the notes after them.", "structure": {"cell": {"a": 4.033, "c": 6.194}, "sites": [["Y", "1a", 0, 0, 0], ["Cu", "1b", "1/3", "2/3", 0.413], ["Se", "1c", "2/3", "1/3", 0.2867], ["S", "1b", "1/3", "2/3", 0.7812]], "relaxed_in": "r²SCAN", "starting_structure": "a calculated one, made by putting other elements into a structure from the Materials Project or the Crystallography Open Database and relaxing it with the learned potential PET-OMat"}, "values": {"net_doping_per_cm3": [1e+18, 1e+19, 1e+20, 1e+21], "seebeck_coefficient_microvolt_per_K": {"300 K": [-668, -471, -278, -108], "600 K": [-752, -554, -356, -164], "900 K": [-789, -593, -395, -199]}, "seebeck_coefficient_with_scattering_by_density_of_states_microvolt_per_K": {"300 K": [-597, -400, -215, -92], "600 K": [-714, -516, -322, -148], "900 K": [-757, -568, -372, -183]}, "seebeck_coefficient_by_axis_microvolt_per_K": {"a": {"300 K": [-671, -474, -281, -109], "600 K": [-753, -555, -358, -165], "900 K": [-790, -594, -396, -199]}, "c": {"300 K": [-598, -400, -206, -50], "600 K": [-686, -488, -292, -121], "900 K": [-713, -551, -355, -178]}}, "conductivity_over_relaxation_time_1e18_per_ohm_m_s": {"300 K": [0.03, 0.3, 3.0, 30], "600 K": [0.03, 0.3, 3.0, 29], "900 K": [0.029, 0.29, 2.9, 29]}, "conductivity_over_relaxation_time_by_axis_1e18_per_ohm_m_s": {"a": {"300 K": [0.044, 0.44, 4.4, 44], "600 K": [0.044, 0.44, 4.4, 43], "900 K": [0.043, 0.43, 4.3, 42]}, "c": {"300 K": [0.0039, 0.038, 0.35, 1.6], "600 K": [0.0021, 0.021, 0.2, 1.4], "900 K": [0.0016, 0.016, 0.16, 1.3]}}, "undoped_seebeck_coefficient_microvolt_per_K": {"900 K": -38}, "undoped_seebeck_coefficient_with_scattering_by_density_of_states_microvolt_per_K": {"900 K": 501}, "undoped_seebeck_coefficient_by_axis_microvolt_per_K": {"a": {"900 K": -204}, "c": {"900 K": 871}}, "undoped_conductivity_over_relaxation_time_1e18_per_ohm_m_s": {"900 K": 0.002}, "undoped_conductivity_over_relaxation_time_by_axis_1e18_per_ohm_m_s": {"a": {"900 K": 0.0026}, "c": {"900 K": 0.00094}}, "undoped_carriers_of_each_sign_per_cm3": {"900 K": 3.5e+16}, "fermi_level_above_the_conduction_band_bottom_eV": {"300 K": [-0.13, -0.07, -0.01, 0.09], "600 K": [-0.32, -0.2, -0.08, 0.07], "900 K": [-0.53, -0.35, -0.17, 0.04]}, "conductivity_mass_in_electron_masses": {"300 K": [0.93, 0.93, 0.93, 0.94], "600 K": [0.95, 0.95, 0.95, 0.96], "900 K": [0.97, 0.97, 0.97, 0.98]}, "seebeck_mass_in_electron_masses": {"300 K": [3.9, 3.9, 4.0, 3.9], "600 K": [3.7, 3.7, 3.7, 3.5], "900 K": [3.3, 3.3, 3.3, 3.2]}, "highest_power_factor_over_relaxation_time_1e10_W_per_m_K2_s": {"300 K": 37, "600 K": 79, "900 K": 110}, "doping_at_that_power_factor_per_cm3": {"300 K": 6e+20, "600 K": 1e+21, "900 K": 1e+21}, "seebeck_coefficient_at_that_power_factor_microvolt_per_K": {"300 K": -143, "600 K": -164, "900 K": -199}, "gap_of_these_bands_eV": 1.45}, "ground_state": {"method": "r²SCAN", "program": "dft", "energy_above_hull_meV_per_atom": 3, "magnetic_order": "none"}, "notes_on_the_results": {"notes": ["The bands have a gap of 1.45 eV, against a gap of 1.49 eV without spin–orbit coupling.", "Within 0.3 eV of their bottom, the conduction bands have minima at L (3 valleys). Valleys with a barrier of under 15 meV between them count as one.", "The undoped values hang on the gap, and the coefficient above all on the assumption that electrons and holes have the same relaxation time. At 900 K the two sets disagree even in its sign, so the bands alone don't settle it. At 900 K they hold only for a perfect crystal, since a real one's defects can outnumber so few carriers. At 300 and 600 K the gap is too wide for the sums to give them.", "The values without an axis are for grains of all orientations side by side. It can conduct under 5% as well along c as it does at best, so the coefficient there is of little use, and a few carriers of the other sign can set it.", "The highest power factor is sought among the dopings of 10¹⁷ to 10²¹ per cm³ that give the coefficient the carriers' own sign, and leave the Fermi level within 0.5 eV of the gap. At 600 and 900 K it is still rising at one of those limits."]}, "run_times": {"this_property": ["r²SCAN+SOC single point with band energies, 2 runs (4 atoms, 144 k-points): 9 s (bands at 3 k-points) and 19 s (bands at 54 k-points) on 4 vCPUs (AMD EPYC).", "r²SCAN+SOC single point with band energies, 2 runs (4 atoms, 144 k-points): 13 s (bands at 258 k-points) and 16 s (bands at 218 k-points) on 16 vCPUs (AMD EPYC).", "BoltzTraP2, band interpolation and Boltzmann transport (4 atoms, 12 bands, 493 irreducible k-points): 33 s on 4 vCPUs (AMD EPYC).", "BoltzTraP2, band interpolation and search for valleys (4 atoms, 12 bands, 493 irreducible k-points): 31 s on 4 vCPUs (AMD EPYC).", "Together these used 14 vCPU-minutes."]}}